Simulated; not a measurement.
{"formula": "CdIn2Se4", "space_group": "P-42m", "property": "infrared spectrum", "method": {"name": "r²SCAN+rVV10, from the harmonic vibrations at Γ and the Born charges, with the response to a field in r²SCAN", "program": "dft", "known_error": "In our tests of r²SCAN on 200 measured infrared and Raman lines of 41 crystals, half of the frequencies were within 1.6% and nine in ten within 7%, soft ones worst, but no intensity was compared with a measurement."}, "notes": ["By symmetry, the optical modes are 2A1 + B1, seen in Raman spectra alone; 3B2 + 5E, seen in both Raman and infrared spectra; and 2A2, seen in neither.", "Only a few kinds of bond are examined in naming a mode's motion, so it may also stretch others.", "The lines are at their harmonic, transverse frequencies. Stability away from Γ wasn't calculated. Intensities are areas, averaged over directions and for a mole of the formula as it's written. A relative one has the largest as 100, and is null where symmetry forbids the line. Brackets give the direction of the field that is absorbed. Only the main shares of the kinetic energy are given.", "The remaining notes are on the crystal's structure and ground state.", "The gap in r²SCAN+rVV10 is typically 20 to 30% too narrow, by our tests."], "values": {"infrared_active_lines": 8, "strongest_line_cm-1": 183, "its_intensity_km_per_mol": 534, "total_intensity_km_per_mol": 1171, "highest_polar_longitudinal_frequency_cm-1": 237, "lines": [{"frequency_cm-1": 50, "symmetry": "E (⊥ c)", "relative_intensity": 0, "raman_active": true, "kinetic_energy": "Cd 39%, Se 33%, In 28%"}, {"frequency_cm-1": 54, "symmetry": "A2", "relative_intensity": null, "raman_active": false, "kinetic_energy": "In 65%, Se 35%"}, {"frequency_cm-1": 67, "symmetry": "B2 (∥ c)", "relative_intensity": 5, "raman_active": true, "kinetic_energy": "Cd 50%, Se 46%"}, {"frequency_cm-1": 80, "symmetry": "E (⊥ c)", "relative_intensity": 7, "raman_active": true, "kinetic_energy": "Se 55%, In 45%"}, {"frequency_cm-1": 143, "symmetry": "A1", "relative_intensity": null, "raman_active": true, "kinetic_energy": "Se 100%"}, {"frequency_cm-1": 163, "symmetry": "B2 (∥ c)", "relative_intensity": 16, "raman_active": true, "kinetic_energy": "Se 67%, Cd 32%", "motion": "stretches Cd–Se"}, {"frequency_cm-1": 177, "symmetry": "E (⊥ c)", "relative_intensity": 19, "raman_active": true, "kinetic_energy": "Se 42%, Cd 41%, In 17%", "motion": "stretches Cd–Se"}, {"frequency_cm-1": 183, "symmetry": "E (⊥ c)", "relative_intensity": 100, "raman_active": true, "kinetic_energy": "Se 67%, In 31%", "motion": "stretches In–Se"}, {"frequency_cm-1": 188, "symmetry": "A1", "relative_intensity": null, "raman_active": true, "kinetic_energy": "Se 100%"}, {"frequency_cm-1": 191, "symmetry": "B1", "relative_intensity": null, "raman_active": true, "kinetic_energy": "Se 100%", "motion": "stretches In–Se"}, {"frequency_cm-1": 209, "symmetry": "E (⊥ c)", "relative_intensity": 29, "raman_active": true, "kinetic_energy": "Se 56%, In 44%", "motion": "stretches In–Se"}, {"frequency_cm-1": 209, "symmetry": "A2", "relative_intensity": null, "raman_active": false, "kinetic_energy": "Se 65%, In 35%", "motion": "stretches In–Se"}, {"frequency_cm-1": 215, "symmetry": "B2 (∥ c)", "relative_intensity": 43, "raman_active": true, "kinetic_energy": "In 61%, Se 39%", "motion": "stretches In–Se"}]}, "structure": {"cell": {"a": 5.797, "c": 5.953}, "sites": [["Cd", "1a", 0, 0, 0], ["In", "2f", 0.5, 0, 0.5], ["Se", "4n", 0.2747, 0.2747, 0.2323]], "relaxed_in": "r²SCAN+rVV10", "starting_structure": "a calculated one from the Materials Project"}, "ground_state": {"method": "r²SCAN+rVV10", "program": "dft", "energy_above_hull_meV_per_atom": 0, "magnetic_order": "none"}, "notes_on_the_results": {"notes": ["The Born charges, as means over directions and each element's atoms, are 2.23 for Cd, 2.80 for In and −1.96 for Se. A line's dipole needn't follow from the mean Born charges, since their principal values run from −2.64 to −1.03 for Se."]}, "run_times": {"this_property": ["r²SCAN+rVV10 finite-difference Γ-point phonons with their ground state (7 atoms, 108 k-points): 41 s on 16 vCPUs (Intel Xeon).", "r²SCAN DFPT permittivity and Born charges with their ground state (7 atoms, 108 k-points, further k-points of its own for the field's response): 23 s on 16 vCPUs (AMD EPYC).", "Together these used 17 vCPU-minutes."]}}